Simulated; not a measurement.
{"material": "amorphous Ti₂₉W₂₇Nb₂₄La₂₀ oxide", "family": "optical oxide films and glasses", "design": {"base": "La", "second": "W", "second_percent": 27, "third": "Nb", "third_percent": 24, "fourth": "Ti", "fourth_percent": 29}, "nominal_atomic_percent": {"La": 6.08, "Nb": 7.29, "O": 69.6, "Ti": 8.81, "W": 8.21}, "method": "One cell of this glass, which learned potentials quenched from the melt and DFT then relaxed. One cell's values scatter about the glass's. Springs kept the hot anions from pairing. So fast a quench leaves more disorder than a real glass has, and the composition may really crystallise or unmix. VASP then calculated the cells in r²SCAN+rVV10 at one k-point, without spin. A cell counts as relaxed if no force is over 0.15 eV/Å. A learned potential proposes how the ions follow a strain or a field, and directions in which it slides are pinned. That can leave one cell's modulus a fifth too high. The moduli are Voigt's averages, an upper bound. Neighbours are counted within 1.32 times the cation's usual distance to its three nearest anions, and their means are over the cations. The mean bond length averages each kind of bond's median. The formation energy is from the elements' crystals and molecules, whose runs had their own cutoff and k-meshes, with no correction. The electrons' responses are plain r²SCAN's. The spectrum is of independent electrons on a finer mesh, with the empty bands raised by HSE06's shift. Tauc's line is fitted where α is 30,000 to 200,000 per cm, and no gap is given where it ends well below the cells' lowest transitions. The index is at 633 nm, from ε∞ in a finite field, with that spectrum's dispersion.", "check_against_measurements": {"summary": "Against measurements on dense films and bulk glasses of oxides and oxynitrides, this method's mean error, and its root-mean-square error in a change, were: density 1% low and 5% (45 cases); Young's modulus 18% low and 21% (29 cases); index 1% high and 3% (34 cases); dielectric constant κ 3% low and 37% (76 cases); Tauc gap 13% low and 23% (31 cases, and 1 with no value). Over amorphous materials of all sorts, they were 1% high and 2% for 50 bond lengths, and 1% high and 13% for 53 coordination numbers. No formation energy or thermal conductivity was compared.", "properties": {"density": {"bar": "met", "least_change_taken_as_resolved": "12%"}, "Young's modulus": {"bar": "missed, with an error in a change of 21% (23% among films), against a bar of 11% and 64% for predicting no change", "least_change_taken_as_resolved": "26%"}, "refractive index": {"bar": "missed, with an error in a change of 4.1% among films, against a bar of 3.5% and 19% for predicting no change", "least_change_taken_as_resolved": "7%"}, "dielectric constant κ": {"bar": "missed, with an error in a change of 37% (45% among films), against a bar of 15% and 90% for predicting no change", "least_change_taken_as_resolved": "57%"}, "Tauc gap": {"bar": "missed, with an error in a change of 23%, against a bar of 9% and 39% for predicting no change", "least_change_taken_as_resolved": "26%"}, "mean bond length": {"bar": "missed, with an error in a change of 2.7% among films, against a bar of 2% and 22% for predicting no change", "least_change_taken_as_resolved": "4%"}, "mean coordination number": {"bar": "missed, with an error in a change of 13% (15% among films), against a bar of 10% and 69% for predicting no change", "least_change_taken_as_resolved": "17%"}}}, "doubts": [], "atoms_in_the_cell": {"La": 7, "Nb": 7, "O": 70, "Ti": 9, "W": 8}, "density_g_per_cm3": 5.395, "youngs_modulus_gpa": 83.49, "mean_coordination": 6.161, "mean_bond_length_angstrom": 2.088, "formation_energy_ev_per_atom": -3.007, "static_dielectric_constant": 20.202, "refractive_index": 2.132, "tauc_gap_ev": 4.152, "bulk_modulus_gpa": 68.717, "shear_modulus_gpa": 32.173, "electronic_dielectric_constant": 4.321, "hse06_gap_between_levels_at_gamma_ev": 4.18, "failures": [], "structure_from_the_learned_potential": {"cubic_cell_side_angstrom": 11.353, "positions_angstrom": {"La": [[10.265, 3.565, 2.013], [10.484, 0.028, 6.651], [9.085, 9.078, 0.671], [9.913, 5.175, 9.547], [0.366, 9.121, 3.544], [6.014, 2.247, 1.572], [4.36, 5.13, 10.462]], "Nb": [[0.988, 6.399, 1.213], [8.416, 3.569, 6.763], [6.478, 11.156, 9.825], [1.243, 5.505, 4.551], [10.608, 7.937, 6.655], [8.789, 0.589, 3.254], [2.667, 0.92, 1.105]], "O": [[6.558, 11.017, 7.38], [2.402, 9.317, 4.625], [1.2, 1.501, 11.297], [2.032, 7.11, 3.237], [6.28, 6.403, 10.894], [8.916, 7.192, 7.316], [0.406, 9.162, 7.543], [0.193, 7.084, 5.275], [5.11, 3.605, 3.536], [7.683, 3.995, 5.102], [2.255, 9.466, 9.251], [8.496, 4.856, 0.422], [0.715, 2.03, 5.657], [3.035, 2.775, 6.789], [4.986, 3.661, 8.453], [10.254, 1.688, 3.666], [7.686, 9.694, 10.094], [5.708, 10.458, 5.148], [0.928, 2.504, 2.511], [4.683, 4.562, 5.829], [0.33, 3.196, 8.455], [6.38, 6.304, 5.782], [4.519, 0.229, 2.344], [0.353, 11.134, 4.654], [11.341, 6.955, 8.543], [7.084, 2.201, 7.078], [7.889, 4.108, 8.614], [3.268, 11.212, 11.106], [7.809, 7.4, 1.536], [3.638, 2.48, 1.173], [11.054, 4.28, 4.693], [3.674, 10.653, 7.252], [9.944, 4.763, 7.136], [6.127, 3.301, 10.734], [7.57, 1.283, 9.456], [4.7, 8.959, 3.167], [11.266, 7.959, 1.462], [7.086, 10.063, 2.343], [4.774, 1.222, 9.07], [2.812, 1.63, 4.23], [2.665, 4.379, 3.885], [5.168, 1.739, 5.526], [6.13, 0.247, 0.144], [6.756, 0.88, 3.668], [5.392, 4.859, 1.299], [8.499, 0.3, 5.264], [2.946, 6.55, 5.563], [11.323, 5.282, 0.177], [9.737, 2.314, 6.615], [10.949, 9.231, 10.357], [4.771, 6.227, 3.574], [4.624, 8.227, 5.994], [2.686, 3.585, 9.647], [0.284, 5.428, 2.695], [4.399, 6.302, 8.143], [9.712, 10.485, 2.491], [1.601, 7.312, 10.668], [2.847, 5.625, 1.131], [7.293, 5.221, 2.875], [1.63, 0.017, 2.486], [9.185, 9.656, 7.952], [8.418, 1.844, 1.885], [10.064, 9.196, 5.46], [10.758, 0.595, 9.117], [6.492, 8.326, 7.958], [2.19, 1.108, 8.854], [10.33, 2.85, 10.726], [5.013, 9.969, 9.19], [1.381, 4.829, 6.373], [8.788, 7.352, 9.98]], "Ti": [[3.934, 5.018, 2.589], [3.402, 8.012, 4.261], [3.994, 2.884, 5.021], [5.193, 9.76, 7.075], [3.374, 10.903, 9.115], [0.025, 3.658, 6.43], [6.748, 0.728, 5.845], [6.608, 2.822, 9.098], [6.287, 4.999, 4.388]], "W": [[1.037, 1.354, 3.93], [0.227, 1.973, 9.796], [4.614, 6.344, 6.413], [5.638, 10.5, 3.251], [7.134, 5.832, 1.025], [8.15, 8.365, 8.587], [0.807, 8.377, 9.445], [3.492, 2.513, 8.475]]}}, "structure_relaxed_by_dft": {"cubic_cell_side_angstrom": 11.264, "positions_angstrom": {"La": [[10.236, 3.474, 1.965], [10.41, 11.233, 6.648], [9.032, 9.059, 0.657], [9.859, 5.078, 9.491], [0.358, 8.992, 3.492], [6.017, 2.264, 1.556], [4.326, 5.2, 10.348]], "Nb": [[1.002, 6.343, 1.169], [8.377, 3.58, 6.687], [6.435, 11.082, 9.745], [1.237, 5.448, 4.476], [10.456, 7.81, 6.58], [8.684, 0.517, 3.241], [2.621, 1.075, 1.234]], "O": [[6.478, 10.924, 7.345], [2.483, 9.273, 4.435], [1.206, 1.589, 11.251], [2.006, 7.058, 3.11], [6.222, 6.468, 10.856], [8.744, 7.06, 7.222], [0.446, 9.026, 7.435], [0.148, 6.986, 5.188], [5.111, 3.523, 3.542], [7.622, 3.93, 5.022], [2.199, 9.466, 9.268], [8.441, 4.818, 0.409], [0.705, 1.917, 5.698], [2.932, 2.797, 6.741], [4.954, 3.693, 8.329], [10.229, 1.6, 3.652], [7.646, 9.618, 9.972], [5.625, 10.388, 5.098], [1.006, 2.408, 2.454], [4.58, 4.549, 5.787], [0.304, 3.225, 8.436], [6.309, 6.252, 5.751], [4.463, 0.284, 2.367], [0.402, 10.948, 4.69], [11.181, 6.876, 8.45], [7.039, 2.189, 7.007], [7.83, 4.102, 8.529], [3.269, 0.062, 11.095], [7.82, 7.381, 1.58], [3.6, 2.658, 1.355], [11.03, 4.126, 4.613], [3.61, 10.606, 7.25], [9.896, 4.758, 7.005], [6.053, 3.294, 10.624], [7.553, 1.283, 9.375], [4.798, 8.858, 3.019], [11.174, 7.887, 1.377], [7.191, 10.163, 2.428], [4.772, 1.254, 9.002], [2.771, 1.592, 4.224], [2.64, 4.296, 3.833], [5.067, 1.702, 5.568], [6.127, 0.24, 0.173], [6.684, 0.961, 3.695], [5.41, 4.805, 1.264], [8.437, 0.266, 5.223], [2.899, 6.529, 5.429], [0.02, 5.155, 0.165], [9.662, 2.284, 6.594], [10.828, 9.144, 10.243], [4.709, 6.099, 3.476], [4.58, 8.183, 5.889], [2.687, 3.609, 9.606], [0.229, 5.406, 2.668], [4.228, 6.307, 8.088], [9.737, 10.399, 2.47], [1.589, 7.215, 10.535], [2.847, 5.539, 1.078], [7.262, 5.2, 2.863], [1.592, 11.252, 2.485], [9.14, 9.477, 7.863], [8.378, 1.814, 1.897], [9.935, 9.075, 5.386], [10.715, 0.538, 9.059], [6.353, 8.221, 7.93], [2.161, 1.151, 8.816], [10.182, 2.769, 10.658], [4.939, 9.898, 9.188], [1.37, 4.826, 6.319], [8.693, 7.234, 9.909]], "Ti": [[3.912, 4.826, 2.484], [3.437, 7.93, 4.099], [3.911, 2.852, 4.999], [5.096, 9.691, 7.058], [3.328, 10.872, 9.165], [0.061, 3.603, 6.376], [6.678, 0.761, 5.815], [6.556, 2.804, 9.011], [6.22, 4.957, 4.341]], "W": [[0.974, 1.28, 3.947], [0.23, 1.952, 9.737], [4.534, 6.322, 6.358], [5.603, 10.455, 3.24], [7.11, 5.829, 1.038], [8.04, 8.229, 8.52], [0.778, 8.308, 9.32], [3.475, 2.544, 8.412]]}}, "run_times": ["melt and quench on the learned potential PET-MAD-S 1.6 (with VASP's single points, to correct its pressure), 6 runs (100 to 102 atoms): 7,732 to 8,349 s each on 4 vCPUs (AMD EPYC).", "r²SCAN+rVV10 relaxation in VASP, 6 runs (100 to 102 atoms): 1,163 to 3,963 s each on 16 vCPUs (AMD EPYC).", "r²SCAN response to a field in VASP, 4 runs (100 to 102 atoms): 2,377 to 7,745 s each on 16 vCPUs (AMD EPYC, Intel Xeon).", "r²SCAN+rVV10 force constants in VASP, 4 runs (100 to 102 atoms): 805 to 1,276 s each on 16 vCPUs (AMD EPYC, Intel Xeon).", "r²SCAN+rVV10 elastic constants in VASP, 6 runs (100 to 102 atoms): 1,255 to 8,012 s each on 16 vCPUs (AMD EPYC, Intel Xeon).", "HSE06 levels in VASP, 4 runs (100 to 102 atoms): 453 to 615 s each on 16 vCPUs (AMD EPYC).", "r²SCAN optical spectrum in VASP, 4 runs (100 to 102 atoms): 1,303 to 3,358 s each on 16 vCPUs (AMD EPYC).", "a step, with no result, 2 runs: 5,804 to 8,405 s each on 16 vCPUs (AMD EPYC, Intel Xeon)."]}